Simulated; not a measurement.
{"formula": "BaAg4Sn6", "space_group": "P-6m2", "property": "relaxed structure and formation energy", "method": {"name": "r²SCAN", "program": "dft", "known_error": "On alloys and other crystals with few anions or none in our tests, it missed measured formation enthalpies by 0.05 eV per atom and volumes by 1.5% on average. Its competing phases and elements may have used any of our builds. Put on one zero, their energies agreed within 0.13 meV per atom in nine of ten, but about one magnetic run in fifty ended in another state."}, "notes": ["A learned potential took the relaxation's first steps, and DFT finished it. No distortion of lower symmetry was looked for, except any that an order of spins or orbitals brings, so the crystal may be unstable against one.", "The values with spin–orbit coupling rest on a further run, with no atom moved. All the others leave it out.", "The hull is built from a list of measured and predicted phases of these elements, in the same method. Most of those were relaxed by a learned potential and then loosely by DFT, which in a few left the potential's cell as it was.", "In our tests the cohesive energies of 22 transition metals missed by 0.4 eV per atom on average, and a compound carries its elements' errors in proportion.", "The states at the Fermi level are averaged over about 0.1 eV.", "A label such as Ag1 counts that element's sites, in the structure's order.", "The formation energy is relative to bcc Ba, fcc Ag and grey Sn.", "Our list of phases has no other structure of this formula, so none was compared.", "r²SCAN puts grey tin, the reference for Sn, about 0.1 eV per atom too far below white tin, the metal (against the real difference in Mehl et al., arXiv:2010.07168). So a metal's formation energy can be about 0.1 eV too high for each Sn atom, as our fit to measured intermetallics also finds, with a wide scatter. That changes its energy above the hull only where elemental Sn is a competing phase."], "values": {"formation_energy_eV_per_atom": -0.07, "energy_above_hull_meV_per_atom": 131, "cohesive_energy_eV_per_atom": 3.08, "band_gap_eV": 0.0, "states_at_fermi_level_per_eV_per_atom": 0.38, "unenhanced_sommerfeld_coefficient_mJ_per_K2_per_mol_of_atoms": 0.9, "density_g_per_cm3": 7.69, "volume_Å3_per_atom": 25.16, "magnetic_order": "none", "formation_energy_with_spin_orbit_eV_per_atom": -0.068, "band_gap_with_spin_orbit_eV": 0.0, "states_at_fermi_level_with_spin_orbit_per_eV_per_atom": 0.38, "dimensions_of_bonding": 3, "is_polar": false, "nearest_neighbours_Å": {"Ag–Sn": 2.88, "Ba–Sn": 3.67}, "neighbours": {"Ba": "6 Sn at 3.67 Å and 6 Ag at 3.81 Å [6 more Sn at 4.23 Å]", "Ag1": "9 Sn (3 at 2.88 and 6 at 3.00 Å) [tricapped trigonal prism]", "Ag2": "6 Sn (4 at 2.95 and 2 at 2.98 Å), 2 Ag at 3.09 Å and 2 Ba at 3.81 Å", "Sn1": "5 Ag (1 at 2.88 and 4 at 2.95 Å) and 6 Sn (4 at 3.41 and 2 at 3.42 Å)", "Sn2": "4 Ag (2 at 2.98 and 2 at 3.00 Å), 6 Sn (2 at 3.40 and 4 at 3.41 Å) and 2 Ba at 3.67 Å"}, "lowest_mixture_of_other_formulas": [{"formula": "BaAgSn3", "space_group": "I4mm", "share_of_atoms": 0.455, "formation_energy_eV_per_atom": -0.442, "structure_is_by_analogy": true}, {"formula": "Ag", "share_of_atoms": 0.273}, {"formula": "Sn", "share_of_atoms": 0.273}], "energy_above_that_mixture_meV_per_atom": 131}, "structure": {"cell": {"a": 8.402, "c": 4.527}, "sites": [["Ba", "1a", 0, 0, 0], ["Ag", "1c", "1/3", "2/3", 0], ["Ag", "3k", 0.7894, 0.2106, 0.5], ["Sn", "3j", 0.5311, 0.4689, 0], ["Sn", "3k", 0.1983, 0.8017, 0.5]], "relaxed_in": "r²SCAN", "before_relaxation": {"source": "a calculated one from the Alexandria database", "space_group": "P-6m2", "cell": {"a": 8.406, "c": 4.643}, "sites": [["Ba", "1a", 0, 0, 0], ["Ag", "1c", "1/3", "2/3", 0], ["Ag", "3k", 0.7918, 0.2082, 0.5], ["Sn", "3j", 0.5333, 0.4667, 0], ["Sn", "3k", 0.1991, 0.8009, 0.5]]}}, "notes_on_the_results": {"notes": ["No lower state came from starting with parallel spins."]}, "run_times": {"relaxation_and_ground_state": ["The learned potential PET-MAD, first guess at the structure, which DFT may not use (11 atoms): 16 s on 4 vCPUs (AMD EPYC).", "r²SCAN single point, 5 runs (11 atoms): from 25 s (200 k-points, light settings) to 70 s (396 k-points) on 4 vCPUs (Intel Xeon), summing to 3.6 min.", "r²SCAN relaxation, 2 runs (11 atoms): 16 s (396 k-points, 4 steps) and 18 s (200 k-points, 6 steps) on 16 vCPUs (Intel Xeon).", "r²SCAN single point with band energies (11 atoms, 225 k-points, bands at 98 k-points): 22 s on 16 vCPUs (AMD EPYC).", "r²SCAN single point with density of states (11 atoms, 112 k-points, 896-point k-mesh for the density of states): 52 s on 4 vCPUs (Intel Xeon).", "r²SCAN+SOC single point with density of states (11 atoms, 112 k-points, 896-point k-mesh for the density of states): 35 s on 16 vCPUs (AMD EPYC).", "Together these used 43 vCPU-minutes."]}}